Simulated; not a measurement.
{"formula": "YBi(AsO4)2", "space_group": "I-4m2", "property": "refractive index and optical absorption", "method": {"name": "r²SCAN with spin–orbit coupling, by independent particles, with the shift that would give HSE06's gap without the coupling, and without excitons, local fields or phonons", "program": "dft", "known_error": "In our tests it missed 15 measured gaps of compounds of Tl, Pb or Bi by 0.4 eV on average, mostly too low, and eight refractive indices were 4% too high."}, "notes": ["Each transition is smeared by 0.1 eV, which limits how well an onset is placed.", "The remaining notes are on the crystal's structure and ground state.", "With spin–orbit coupling a gap in r²SCAN is usually too narrow, so it needn't be nearer the real one than the gap without."], "values": {"refractive_index_at_long_wavelengths": 1.96, "electronic_permittivity": 3.85, "refractive_index_at_589_nm": 2.01, "refractive_index_at_589_nm_by_polarisation": {"across c": 1.99, "along c": 2.05}, "birefringence_at_long_wavelengths": 0.074, "birefringence_at_589_nm": 0.069, "abbe_number": 28, "onset_of_direct_absorption_at_1_per_μm_eV": 4.23, "onset_above_band_gap_eV": 0.07, "onset_of_direct_absorption_at_10_per_μm_eV": 4.56, "direct_absorption_at_589_nm_per_μm": 0, "efficiency_of_an_ideal_solar_cell_0.5_μm_thick_by_direct_absorption_percent": 0.0}, "structure": {"cell": {"a": 7.176, "c": 6.371}, "sites": [["Y", "2a", 0, 0, 0], ["Bi", "2c", 0, 0.5, 0.25], ["As", "2b", 0, 0, 0.5], ["As", "2d", 0, 0.5, 0.75], ["O", "8i", 0.1764, 0, 0.676], ["O", "8i", 0.3171, 0, 0.0825]], "relaxed_in": "r²SCAN", "starting_structure": "a calculated one, made by putting other elements into a structure from the Materials Project or the Crystallography Open Database and relaxing it with the learned potential PET-OMat"}, "ground_state": {"method": "r²SCAN", "program": "dft", "energy_above_hull_meV_per_atom": 13, "magnetic_order": "none"}, "notes_on_the_results": {"notes": ["Every transition is moved up by 0.84 eV, which without the coupling would make the least direct gap 4.74 eV, as in HSE06. The coupling narrows r²SCAN's least direct gap by 0.51 eV, to 3.40 eV, which the shift makes 4.23 eV. It narrows r²SCAN's band gap by 0.58 eV, and the same change turns the 4.74 eV in HSE06 into 4.16 eV.", "Some polarisation reaches 1 per μm at 4.23 eV, and at 4.32 eV all of them do, a spread of 0.09 eV. By axis, it is first reached at 4.23 eV across c and 4.32 eV along c.", "Up to 11 eV, the mean ε₂, smoothed, has peaks of 2.3 at 5.2 eV, 3.3 at 6.4 eV and 4.6 at 9.2 eV.", "Without the coupling, by the same functional and shift, absorption would reach 1 per μm at 4.74 eV, which is at its band gap of 4.74 eV; the spread between polarisations would be 0.70 eV; the index at 589 nm would be 1.97; the Abbe number would be 34.1; a film's efficiency would be 0.0%.", "The remaining notes are on the crystal's structure and ground state.", "Without spin–orbit coupling, a wide gap in r²SCAN of an oxide of Bi is typically within about 10% of the measured edge of absorption."]}, "run_times": {"this_property": ["r²SCAN single point (12 atoms, 4×4×4 k-mesh): 10 s on 4 vCPUs (AMD EPYC).", "HSE06 single point with band energies (12 atoms, 32 k-points, bands at 1 k-point): 23 s on 16 vCPUs (AMD EPYC).", "r²SCAN+SOC single point with band energies (12 atoms, 4×4×4 k-mesh, with a search for the band edges over many further k-points): 12 s on 16 vCPUs (AMD EPYC).", "r²SCAN+SOC single point with independent-particle optics (12 atoms, 5×5×5 k-mesh, 25×25×25 k-mesh for the optics, 82 empty bands): 23 min on 32 vCPUs (AMD EPYC).", "r²SCAN single point with independent-particle optics (12 atoms, 5×5×5 k-mesh, 25×25×25 k-mesh for the optics, 41 empty bands): 6.4 min on 16 vCPUs (AMD EPYC).", "r²SCAN single point with independent-particle optics (12 atoms, 5×5×5 k-mesh, 41 empty bands): 81 s on 4 vCPUs (AMD EPYC).", "Together these used 14 vCPU-hours."]}}